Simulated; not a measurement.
{"formula": "NiCo8S8", "space_group": "Fm-3m", "property": "a calculation that gave no result", "of": {"calculation": "magnetocrystalline anisotropy", "settings": {"functional": "r2SCAN", "self-consistent": false}}, "method": {"name": "magnetocrystalline anisotropy, for the crystal as relaxed in r²SCAN", "program": "dft"}, "caution": "The crystal's structure or ground state is in some doubt; see the notes after the results.", "structure": {"cell": {"a": 9.811}, "sites": [["Ni", "4a", 0, 0, 0], ["Co", "32f", 0.3737, 0.3737, 0.3737], ["S", "8c", 0.25, 0.25, 0.25], ["S", "24e", 0.2427, 0, 0]], "relaxed_in": "r²SCAN", "starting_structure": "a calculated one from the Open Quantum Materials Database"}, "ground_state": {"method": "r²SCAN", "program": "dft", "energy_above_hull_meV_per_atom": 65, "magnetic_order": "antiferromagnetic", "kind_of_order_is_decided_in_this_method": false}, "notes_on_the_results": {"notes": ["The anisotropy is not settled, since the spins' response to spin–orbit coupling comes out unstable. An unstable response may be the method's fault, or the calculated collinear order may be no minimum.", "The remaining notes are on the crystal's structure and ground state.", "The magnetic order is undecided, since the lowest states are too close to rank with confidence. DFT often gives a metal weak moments that the real one lacks, so this one's may not be real."]}, "run_times": {"this_calculation": ["r²SCAN single point with force-theorem magnetic anisotropy, stopped by an error, 3 runs (17 atoms, 6×6×6 k-mesh, spin-polarised): 79 s to 2.6 min each on 16 vCPUs (AMD EPYC), summing to 5.4 min."]}}